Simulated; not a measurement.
{"formula": "SrCaAu4In2", "space_group": "R-3m", "property": "orbital make-up of the electronic states", "method": {"name": "r²SCAN, with Löwdin's projections of the states", "program": "our DFT code", "known_error": "In our tests on 61 crystals, our DFT code and VASP agreed within 0.05 eV on a centre and 1 point on a share nine times in ten, but another choice of orbitals often changes a share by 10 to 60% of itself, and typically moves a centre by 0.1 eV, or by 0.3 for an early metal's d and 0.7 for a metal's p."}, "notes": ["Our DFT code projects the states on free atoms' orbitals, made orthogonal by Löwdin's method, and our own script averages over energy, so counts and shares are approximate.", "A shell's centre is the mean energy of the middle 80% of its filled states, over all its element's atoms, and its marks are the means around their 10% and 90% points. Its count includes its share of the bonds, so a formally empty shell has one too.", "Energies are from the Fermi level, and states are counted down to −12 eV, or −17 for In 5s and In 5p. A shell may have gaps between its marks, so its centre is a mean and needn't be a level. Weight in a distant band can pull a mark far out, and the centre too.", "Densities of states are of both spins, and are converged to about 5%, except beside narrow peaks and in dips. Those at the Fermi level are averaged over about 0.1 eV, so beside a steep edge they take in its tail.", "The rest of the states lies in shells that aren't named, such as most elements' outer s, or in no orbital, as between the atoms. Most metals' empty p shells aren't projected on, so their neighbours' counts and shares take in part of that weight.", "The empty d shells of Sr and Ca are projected on for the shares, and not for the counts.", "The d shells of Sr and Ca are wide enough to take in part of the neighbours' states, so their weight at the Fermi level can be too high.", "These states are calculated without spin–orbit coupling, which would split Au 5d and In 5p."], "caution": "The crystal's structure or ground state is in some doubt; see the notes after the results.", "structure": {"cell": {"a": 4.763, "c": 29.044}, "sites": [["Sr", "3a", 0, 0, 0], ["Ca", "3b", 0, 0, 0.5], ["Au", "6c", 0, 0, 0.1131], ["Au", "6c", 0, 0, 0.396], ["In", "6c", 0, 0, 0.2449]], "relaxed_in": "r²SCAN", "starting_structure": "a calculated one from the Alexandria database"}, "values": {"filled_shells": {"Au 5d": {"electrons_per_atom": 9.7, "centre_eV": -4.68, "lower_mark_eV": -5.7, "upper_mark_eV": -3.7}, "In 5s": {"electrons_per_atom": 1.5, "centre_eV": -5.73, "lower_mark_eV": -8.2, "upper_mark_eV": -1.3}, "In 5p": {"electrons_per_atom": 2.6, "centre_eV": -2.95, "lower_mark_eV": -6.1, "upper_mark_eV": -0.3}}, "states_at_the_fermi_level_per_eV_per_atom": 0.4, "mean_states_per_eV_per_atom_in_ranges_from_the_fermi_level": {"−1.5 to 0 eV": 0.34, "−0.3 to 0 eV": 0.4, "0 to 0.3 eV": 0.41, "0 to 1.5 eV": 0.41}, "shares_at_the_fermi_level_percent": {"In 5p": 42, "Sr 4d": 12, "Au 5d": 9, "Ca 3d": 9, "In 5s": 5, "the rest": 23}, "states_at_the_fermi_level_per_eV_per_atom_of_its_element": {"Sr 4d": 0.38, "Ca 3d": 0.28, "Au 5d": 0.069, "In 5s": 0.08, "In 5p": 0.68}}, "ground_state": {"method": "r²SCAN", "program": "our DFT code", "energy_above_hull_meV_per_atom": 63, "magnetic_order": "none"}, "notes_on_the_results": {"notes": ["Within 1.5 eV of the Fermi level the density of states, per eV and atom and averaged over about 0.1 eV, is highest (0.46) at +1.05 eV. Within 1.5 eV of the Fermi level it is lowest (0.26) at −1.30 eV.", "The remaining notes are on the crystal's structure and ground state.", "The crystal's relaxation moved far from the starting structure."]}, "run_times": {"this_property": ["Our DFT code, r²SCAN single point with density of states, 2 runs (8 atoms, 9×9×9 k-mesh, 16×16×16 k-mesh for the density of states): 26 to 32 s each on 16 vCPUs (AMD EPYC).", "Of these, the runs added for the analysis of the shells (methods run: r²SCAN) used 8.5 vCPU-minutes.", "Of these, the runs added for the analysis of the Fermi level (methods run: r²SCAN) used 6.9 vCPU-minutes.", "A calculation may also rest on runs that weren't added for it."]}}